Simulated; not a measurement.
{"formula": "CuAuGa2O4", "space_group": "P-6m2", "property": "surface energy and band edges", "of": {"face": "(2 0 -2 1)", "terminations": ["Au (out of AuO), with O at 0.23 Å, O (out of CuO) at 1.06 Å, Ga at 1.19 Å, Au (out of AuO) at 1.28 Å and O at 1.51 Å beneath it as cut", "O (out of AuGaO), with Cu (out of CuO) at 0.20 Å, O at 0.40 Å, Ga at 0.75 Å, GaO (out of AuGaO) at 1.32 Å and CuO at 1.49 Å beneath it as cut"]}, "method": {"name": "r²SCAN on a slab", "program": "dft"}, "notes": ["The cut isn't flat, but goes round some atoms.", "The slab's two sides differ, so its energy and stress are their means, and any pair of numbers is in the order of the terminations.", "The slab is bare and stoichiometric. A learned potential (PET-OMat) chose its cut.", "The values leave out spin–orbit coupling.", "The remaining notes are on the crystal's structure and ground state.", "r²SCAN binds monovalent Cu in oxides too weakly against divalent Cu and the metal, by about 0.1 eV for each Cu atom in our test against measurement. So it makes Cu₂O unstable against CuO and Cu, though the real one is stable.", "r²SCAN puts Cu's and Ag's filled d levels too high, so such a compound's gap is typically 0.8 to 1.5 eV too narrow, and can close."], "caution": "Some of these results are doubtful; see the notes after them.", "structure": {"cell": {"a": 2.986, "c": 11.879}, "sites": [["Cu", "1a", 0, 0, 0], ["Au", "1d", "1/3", "2/3", 0.5], ["Ga", "2i", "2/3", "1/3", 0.2402], ["O", "2g", 0, 0, 0.1556], ["O", "2h", "1/3", "2/3", 0.3236]], "relaxed_in": "r²SCAN", "starting_structure": "a calculated one from the Open Quantum Materials Database", "slab": {"atoms": 96, "thickness_A": 15.4, "surface_cell": {"a": 2.99, "b": 23.94, "gamma": 86.4}}}, "values": {"mean_surface_energy_J_per_m2": null, "ionisation_energy_eV": null, "electron_affinity_eV": null}, "ground_state": {"method": "r²SCAN", "program": "dft", "energy_above_hull_meV_per_atom": 77, "magnetic_order": "none"}, "notes_on_the_results": {"notes": ["As cut, the slab has an electric field inside, from a polar cut or from charge that passes between its sides, and it wasn't relaxed. Another termination of this face needn't have one. Such a field tilts a slab's levels, and makes its energy depend on its thickness. So its figures are unreliable, and none is given as a value.", "The cut breaks 11.2 Ga–O (1.99 Å) and 1.4 Au–O (2.10 Å) bonds per nm², besides 5.6 Au–Au (2.99 Å) contacts, for the two new faces together."], "on_the_method": {"known_error": "None applies, since it gives no value."}}, "run_times": {"this_property": ["The learned potential PET-OMat, first guess at the structure, which DFT may not use (8 atoms): 10 s on 4 vCPUs (AMD EPYC).", "The learned potential PET-OMat, screening and relaxations of candidate slabs, 5 runs (at most 128 atoms): from 72 s (1 face) to 5.0 min (13 faces) on 16 vCPUs, summing to 12 min.", "r²SCAN single point, 18 runs: from 24 s (48 atoms, 30 k-points, cell with vacuum) to 8.9 min (128 atoms, 50 k-points, cell with vacuum) on 16 vCPUs, summing to 52 min.", "r²SCAN single point, 12 runs: from 26 s (8 atoms, 414 k-points) to 5.8 min (8 atoms, 2,907 k-points) on 4 vCPUs (Intel Xeon), summing to 23 min.", "r²SCAN relaxation in a fixed cell, 6 runs (cell with vacuum): from 18 s (32 atoms, 16 k-points, 4 steps) to 5.5 min (128 atoms, 8 k-points, 6 steps) on 16 vCPUs, summing to 8.8 min.", "r²SCAN single point with band energies, 3 runs (cell with vacuum): from 32 s (48 atoms, 30 k-points, bands at 27 k-points) to 15 min (128 atoms, 15 k-points, bands at 22 k-points) on 16 vCPUs, summing to 20 min.", "r²SCAN single point with band energies, 2 runs (8 atoms, bands at 1 k-point): 9 s (243 k-points) and 10 s (300 k-points) on 4 vCPUs (Intel Xeon).", "HSE06 single point with band energies (8 atoms, 243 k-points, bands at 2 k-points): 44 s on 16 vCPUs (Intel Xeon).", "HSE06 single point, 3 runs (cell with vacuum): from 58 s (32 atoms, 12 k-points) to 5.8 min (80 atoms, 6 k-points) on 16 vCPUs, summing to 11 min.", "Together these used 30 vCPU-hours.", "These runs were for 6 cuts of its faces together."]}}